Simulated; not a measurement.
{"formula": "SrCaGa2", "space_group": "Cmcm", "property": "optical response and colour of a metal", "method": {"name": "r²SCAN", "program": "dft", "known_error": "In our tests on 21 metals, its reflectance near 633 nm missed the measured one by 4 percentage points in the median, but by 19 to 28 in copper, TiN and AuAl₂, and in an earlier test by 38 in VN."}, "notes": ["The spectrum is that of independent particles, without local fields or spin–orbit coupling. The free electrons' damping isn't calculated, but taken as 0.1 eV. The transitions between bands are smeared by 0.1 eV, and their lifetimes, which would smooth peaks and dips, are left out.", "A reflectance is a flat surface's at normal incidence, and the colour is that of its mirror reflection in daylight. They and ε are means over polarisations. The film is free-standing and has that mean ε, and the sunlight is AM1.5G. The sphere is far smaller than the wavelength, and a value for a range is a mean over photon energy. The dip is the lowest clear local minimum from 390 to 750 nm, and its place is only rough.", "The lowest plasmon is taken as the first energy at which ε₁ rises through zero with an ε₂ under 2, or under 5 if that zero is sharp. The strongest peak of energy loss can lie far higher. Over 8 eV ε₁ often grazes zero, so the plasmon can be many eV wide, and another zero could have counted. Its energy hasn't been tested against measurement."], "values": {"unscreened_plasma_energy_of_free_electrons_eV": 2.86, "least_unscreened_plasma_energy_over_polarisations_eV": 1.78, "polarisation_of_plasmon_and_onset": "along c", "lowest_plasmon_eV": 11.25, "interband_onset_eV": null, "reflectance_percent": {"450 nm": 40, "550 nm": 51, "633 nm": 54, "650 nm": 54}, "permittivity_at_633_nm": {"ε1": -3.8, "ε2": 15}, "dip_in_reflectance": {"wavelength_nm": 410, "reflectance_percent": 33}, "interband_ε2": {"0.5 eV": 23, "0.75 eV": 18, "1 eV": 22, "1.25 eV": 20, "1.5 eV": 20, "2 eV": 14, "3 eV": 6.5, "5 eV": 4.5}, "plasmonic_quality_−ε1/ε2_at_633_nm": 0.26, "colour_CIELAB": {"L*": 77, "a*": -2, "b*": 13, "C*": 13}, "sunlight_absorbed_by_an_opaque_piece_percent": 49, "daylight_through_a_10_nm_film_percent": 38, "width_of_hyperbolic_range_eV": 0.0, "absorption_of_a_small_sphere_in_water_um2_per_um3": {"400 to 700 nm": 27, "700 to 1350 nm": 7.4}, "mean_interband_ε2_from_800_to_2500_nm": 20}, "structure": {"cell": {"a": 4.54, "b": 14.471, "c": 7.066}, "sites": [["Sr", "4c", 0, 0.2248, 0.25], ["Ca", "4c", 0, 0.9527, 0.25], ["Ga", "8f", 0, 0.4165, 0.5682]], "relaxed_in": "r²SCAN", "starting_structure": "a calculated one from the Alexandria database"}, "ground_state": {"method": "r²SCAN", "program": "dft", "energy_above_hull_meV_per_atom": 43, "magnetic_order": "none"}, "notes_on_the_results": {"notes": ["The free electrons' plasma energy is 2.86 eV (3.1 along a, 1.8 along b and 3.5 along c). The plasmon is given for light polarised along c, where the crystal conducts best. That polarisation's ε₁ first rises through zero at 0.81 eV, but with an ε₂ of 17 that is too damped to count as a plasmon. The lowest zero that is sharp, or has little loss, is the plasmon at 11.25 eV.", "For light polarised along c, the ε₂ of the transitions between bands is already over 1 at 0.3 eV, the lowest energy that is looked at, so no onset is given. A clear window, in which it stays under 1 just above the plasmon, is looked for only where the plasmon lies under 5 eV.", "At 633 nm, by axis, ε is −0.31 + 11i along a, −3.3 + 18i along b and −7.8 + 15i along c. Depending on the polarisation, it reflects 45% along a, 56% along b and 62% along c, a contrast of 17 points.", "Between 0.5 and 5 eV, a small sphere of it in water absorbs with its most prominent peak at 2.84 eV, where its cross-section for each volume is 39 μm² per μm³ and ε is −2.1 + 6.0i for the polarisation that absorbs most. By 5 eV that cross-section has risen further, to 90. The sphere's plasmon needs ε₁ near −3.5 and a small ε₂.", "From 4.37 eV to 5.85 eV, ε₁ is negative for one polarisation and positive for another, and that is the widest of several such stretches. But to count as hyperbolic it has to be larger in size than ε₂ in both, and no such range is 0.05 eV wide. Within that stretch it comes nearest at 5.32 eV, where ε is 0.93 + 4.8i along a, −0.71 + 4.4i along b and −1.8 + 3.9i along c.", "The remaining notes are on the crystal's structure and ground state.", "Another structure of this formula, one from Alexandria in space group Amm2, lies 18 meV per atom below the crystal."]}, "run_times": {"this_property": ["r²SCAN single point with independent-particle optics (8 atoms, 240 k-points, 60-point k-mesh for the optics, 132 bands, k·p interpolation between the k-points): 55 s on 4 vCPUs (Intel Xeon)."]}}